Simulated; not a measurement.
{"series": "recombinative desorption, as the reaction changes (crystal: Si; face: (111)-2×2 with adatoms; cover of the other sites: none; site: an adatom and the nearest rest atom)", "what_changes": "the reaction", "about": "These values are gathered from the members' own records, and the series may have further members that aren't given here. A pair of members is compared in the methods that have both. The methods disagree on it if two put it in opposite orders, each by more than any stated margin, and it's otherwise too close to tell if one is within that margin. Signs are counted likewise. A percentage is null where the mean size is within the margin. Agreement between methods doesn't show that they're right.", "quantities": [{"quantity": "the barrier from the lowest earlier minimum on the surface to the saddle, in eV", "methods_and_checks": ["Plane-wave PAW DFT on slabs in the DFT code, with no zero-point terms. A learned potential proposed the structures, r²SCAN+rVV10 converged them, and any other method is a single point on those. This sort of step missed our check against measurements. Against 6 measured barriers to the desorption of H₂ from Si, Ge and diamond, and of HCl and HBr from Ge, with zero-point terms added and the lowest of our mechanisms for each, r²SCAN+rVV10 was off by 0.33 eV on average (15% of their mean size), and too high in 4. On the same structures the error was 0.34 eV (15%) in HSE06-D3(BJ), 0.43 eV (19%) in rev-vdW-DF2, 0.49 eV (21%) in RPBE. Of 8 differences over 0.3 eV between those cases, r²SCAN+rVV10 had the right sign in 8, and was off by 0.63 eV (39%) on average. Most of the references rest on desorption peaks with an assumed prefactor, and are uncertain by about 15%. The largest misses, on diamond, are each for one mechanism. RPBE has no dispersion term, so can put a state that dispersion binds, as it does a large adsorbed molecule, far too high. The methods' agreement is therefore also counted without it."], "members": [{"member": "Cl* + H* → HCl(g), at an adatom and the nearest rest atom (Si–Cl and Si–H)", "note": "The path rises with no saddle."}, {"member": "F* + H* → HF(g), at an adatom and the nearest rest atom (Si–F and Si–H)", "r²SCAN+rVV10": 2.84, "HSE06-D3(BJ)": 2.87, "rev-vdW-DF2": 2.53, "RPBE": 2.64}, {"member": "H* + H* → H₂(g), at an adatom and the nearest rest atom (Si–H and Si–H)", "r²SCAN+rVV10": 2.36, "HSE06-D3(BJ)": 2.38, "rev-vdW-DF2": 2.12, "RPBE": 2.22}, {"member": "I* + H* → HI(g), at an adatom and the nearest rest atom (Si–I and Si–H)", "note": "The path rises with no saddle."}], "agreement": {"margin": 0.03, "all methods but RPBE": {"on_each_member's_sign": {"agree": 2, "disagree": 0}, "on_each_pair's_order": {"agree": 1, "disagree": 0}}, "all methods": {"on_each_member's_sign": {"agree": 2, "disagree": 0}, "on_each_pair's_order": {"agree": 1, "disagree": 0}}, "HSE06-D3(BJ) against r²SCAN+rVV10": {"on_each_member's_sign": {"agree": 2, "disagree": 0}, "on_each_pair's_order": {"agree": 1, "disagree": 0}, "mean_difference": 0.025, "mean_absolute_difference_as_percent_of_the_mean_size": 1.0, "mean_absolute_difference_in_changes_between_members_as_percent_of_their_mean_size": 2.1}, "rev-vdW-DF2 against r²SCAN+rVV10": {"on_each_member's_sign": {"agree": 2, "disagree": 0}, "on_each_pair's_order": {"agree": 1, "disagree": 0}, "mean_difference": -0.275, "mean_absolute_difference_as_percent_of_the_mean_size": 10.6, "mean_absolute_difference_in_changes_between_members_as_percent_of_their_mean_size": 14.6}, "RPBE against r²SCAN+rVV10": {"on_each_member's_sign": {"agree": 2, "disagree": 0}, "on_each_pair's_order": {"agree": 1, "disagree": 0}, "mean_difference": -0.17, "mean_absolute_difference_as_percent_of_the_mean_size": 6.5, "mean_absolute_difference_in_changes_between_members_as_percent_of_their_mean_size": 12.5}}}, {"quantity": "the largest rise on the whole way from the reactants to the products, any desorption included, in eV", "methods_and_checks": ["Plane-wave PAW DFT on slabs in the DFT code, with no zero-point terms. A learned potential proposed the structures, r²SCAN+rVV10 converged them, and any other method is a single point on those. This sort of step missed our check against measurements. Against 6 measured barriers to the desorption of H₂ from Si, Ge and diamond, and of HCl and HBr from Ge, with zero-point terms added and the lowest of our mechanisms for each, r²SCAN+rVV10 was off by 0.33 eV on average (15% of their mean size), and too high in 4. On the same structures the error was 0.34 eV (15%) in HSE06-D3(BJ), 0.43 eV (19%) in rev-vdW-DF2, 0.49 eV (21%) in RPBE. Of 8 differences over 0.3 eV between those cases, r²SCAN+rVV10 had the right sign in 8, and was off by 0.63 eV (39%) on average. Most of the references rest on desorption peaks with an assumed prefactor, and are uncertain by about 15%. The largest misses, on diamond, are each for one mechanism. RPBE has no dispersion term, so can put a state that dispersion binds, as it does a large adsorbed molecule, far too high. The methods' agreement is therefore also counted without it."], "members": [{"member": "Cl* + H* → HCl(g), at an adatom and the nearest rest atom (Si–Cl and Si–H)", "note": "No saddle was found.", "r²SCAN+rVV10": 2.68, "HSE06-D3(BJ)": 2.73, "rev-vdW-DF2": 2.42, "RPBE": 2.23}, {"member": "F* + H* → HF(g), at an adatom and the nearest rest atom (Si–F and Si–H)", "r²SCAN+rVV10": 2.97, "HSE06-D3(BJ)": 2.89, "rev-vdW-DF2": 2.67, "RPBE": 2.64}, {"member": "H* + H* → H₂(g), at an adatom and the nearest rest atom (Si–H and Si–H)", "r²SCAN+rVV10": 2.36, "HSE06-D3(BJ)": 2.38, "rev-vdW-DF2": 2.12, "RPBE": 2.22}, {"member": "I* + H* → HI(g), at an adatom and the nearest rest atom (Si–I and Si–H)", "note": "No saddle was found.", "r²SCAN+rVV10": 2.73, "HSE06-D3(BJ)": 2.86, "rev-vdW-DF2": 2.47, "RPBE": 2.26}], "agreement": {"margin": 0.03, "all methods but RPBE": {"on_each_member's_sign": {"agree": 4, "disagree": 0}, "on_each_pair's_order": {"agree": 5, "disagree": 0, "too_close_to_tell": 1}}, "all methods": {"on_each_member's_sign": {"agree": 4, "disagree": 0}, "on_each_pair's_order": {"agree": 3, "disagree": 0, "too_close_to_tell": 3}}, "HSE06-D3(BJ) against r²SCAN+rVV10": {"on_each_member's_sign": {"agree": 4, "disagree": 0}, "on_each_pair's_order": {"agree": 5, "disagree": 0, "too_close_to_tell": 1}, "mean_difference": 0.03, "mean_absolute_difference_as_percent_of_the_mean_size": 2.6, "mean_absolute_difference_in_changes_between_members_as_percent_of_their_mean_size": 35.1}, "rev-vdW-DF2 against r²SCAN+rVV10": {"on_each_member's_sign": {"agree": 4, "disagree": 0}, "on_each_pair's_order": {"agree": 6, "disagree": 0}, "mean_difference": -0.265, "mean_absolute_difference_as_percent_of_the_mean_size": 9.9, "mean_absolute_difference_in_changes_between_members_as_percent_of_their_mean_size": 9.6}, "RPBE against r²SCAN+rVV10": {"on_each_member's_sign": {"agree": 4, "disagree": 0}, "on_each_pair's_order": {"agree": 4, "disagree": 0, "too_close_to_tell": 2}, "mean_difference": -0.348, "mean_absolute_difference_as_percent_of_the_mean_size": 12.9, "mean_absolute_difference_in_changes_between_members_as_percent_of_their_mean_size": 59.0}}}, {"quantity": "the reaction energy, in eV", "methods_and_checks": ["Plane-wave PAW DFT on slabs in the DFT code, with no zero-point terms. A learned potential proposed the structures, r²SCAN+rVV10 converged them, and any other method is a single point on those. This sort of step missed our check against measurements. Against 6 measured barriers to the desorption of H₂ from Si, Ge and diamond, and of HCl and HBr from Ge, with zero-point terms added and the lowest of our mechanisms for each, r²SCAN+rVV10 was off by 0.33 eV on average (15% of their mean size), and too high in 4. On the same structures the error was 0.34 eV (15%) in HSE06-D3(BJ), 0.43 eV (19%) in rev-vdW-DF2, 0.49 eV (21%) in RPBE. Of 8 differences over 0.3 eV between those cases, r²SCAN+rVV10 had the right sign in 8, and was off by 0.63 eV (39%) on average. Most of the references rest on desorption peaks with an assumed prefactor, and are uncertain by about 15%. The largest misses, on diamond, are each for one mechanism. RPBE has no dispersion term, so can put a state that dispersion binds, as it does a large adsorbed molecule, far too high. The methods' agreement is therefore also counted without it."], "members": [{"member": "Cl* + H* → HCl(g), at an adatom and the nearest rest atom (Si–Cl and Si–H)", "r²SCAN+rVV10": 2.68, "HSE06-D3(BJ)": 2.73, "rev-vdW-DF2": 2.42, "RPBE": 2.23}, {"member": "F* + H* → HF(g), at an adatom and the nearest rest atom (Si–F and Si–H)", "r²SCAN+rVV10": 2.97, "HSE06-D3(BJ)": 2.89, "rev-vdW-DF2": 2.67, "RPBE": 2.48}, {"member": "H* + H* → H₂(g), at an adatom and the nearest rest atom (Si–H and Si–H)", "r²SCAN+rVV10": 1.7, "HSE06-D3(BJ)": 1.81, "rev-vdW-DF2": 1.45, "RPBE": 1.38}, {"member": "I* + H* → HI(g), at an adatom and the nearest rest atom (Si–I and Si–H)", "r²SCAN+rVV10": 2.73, "HSE06-D3(BJ)": 2.86, "rev-vdW-DF2": 2.47, "RPBE": 2.26}], "agreement": {"margin": 0.03, "all methods but RPBE": {"on_each_member's_sign": {"agree": 4, "disagree": 0}, "on_each_pair's_order": {"agree": 5, "disagree": 0, "too_close_to_tell": 1}}, "all methods": {"on_each_member's_sign": {"agree": 4, "disagree": 0}, "on_each_pair's_order": {"agree": 4, "disagree": 0, "too_close_to_tell": 2}}, "HSE06-D3(BJ) against r²SCAN+rVV10": {"on_each_member's_sign": {"agree": 4, "disagree": 0}, "on_each_pair's_order": {"agree": 5, "disagree": 0, "too_close_to_tell": 1}, "mean_difference": 0.0525, "mean_absolute_difference_as_percent_of_the_mean_size": 3.7, "mean_absolute_difference_in_changes_between_members_as_percent_of_their_mean_size": 17.9}, "rev-vdW-DF2 against r²SCAN+rVV10": {"on_each_member's_sign": {"agree": 4, "disagree": 0}, "on_each_pair's_order": {"agree": 6, "disagree": 0}, "mean_difference": -0.268, "mean_absolute_difference_as_percent_of_the_mean_size": 10.6, "mean_absolute_difference_in_changes_between_members_as_percent_of_their_mean_size": 3.9}, "RPBE against r²SCAN+rVV10": {"on_each_member's_sign": {"agree": 4, "disagree": 0}, "on_each_pair's_order": {"agree": 5, "disagree": 0, "too_close_to_tell": 1}, "mean_difference": -0.433, "mean_absolute_difference_as_percent_of_the_mean_size": 17.2, "mean_absolute_difference_in_changes_between_members_as_percent_of_their_mean_size": 13.7}}}]}